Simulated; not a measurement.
{"formula": "BaAgZn3", "space_group": "Fmm2", "property": "electric field gradients and quadrupole couplings", "method": {"name": "r²SCAN", "program": "dft", "known_error": "In our tests on 74 crystals, 83 quadrupole couplings of various elements lay typically 10% from the measured ones, and within 25% four times in five, though small ones can be far off."}, "notes": ["The gradients are for atoms at rest. Vzz is the tensor's principal value of largest size. A coupling is the size of eQVzz/h, for the isotope's tabulated quadrupole moment Q (Stone, IAEA, INDC(NDS)-0833, 2021). A site's number counts its element's sites in the structure's order."], "caution": "Some of these results are doubtful; see the notes after them.", "structure": {"cell": {"a": 6.334, "b": 6.857, "c": 10.382}, "sites": [["Ba", "4a", 0, 0, 0], ["Ag", "4a", 0, 0, 0.3739], ["Zn", "4a", 0, 0, 0.6366], ["Zn", "8b", 0.25, 0.25, 0.2445]], "relaxed_in": "r²SCAN", "starting_structure": "a calculated one from the Alexandria database"}, "values": {"sites": {"Ba": {"Vzz_1e21_V_per_m2": -1.02, "asymmetry": 0.71, "isotope": "137Ba", "quadrupole_coupling_size_MHz": 5.82, "highest_NQR_line_MHz": 3.15}, "Ag": {"Vzz_1e21_V_per_m2": 4.71, "asymmetry": 0.59}, "Zn1": {"Vzz_1e21_V_per_m2": -1.61, "asymmetry": 0.67, "Vzz_axis": "along b", "isotope": "67Zn", "quadrupole_coupling_size_MHz": 4.75, "highest_NQR_line_MHz": 1.33}, "Zn2": {"Vzz_1e21_V_per_m2": 3.31, "asymmetry": 0.69, "Vzz_axis": "along c", "isotope": "67Zn", "quadrupole_coupling_size_MHz": 9.78, "highest_NQR_line_MHz": 2.72}}}, "ground_state": {"method": "r²SCAN", "program": "dft", "energy_above_hull_meV_per_atom": 72, "magnetic_order": "none"}, "notes_on_the_results": {"notes": ["At Ba and Ag, a coarser mesh of k-points may change the gradient by up to a quarter, or by 0.04 × 10²¹ V/m² where it is small."]}, "run_times": {"this_property": ["r²SCAN single point with electric field gradients (5 atoms, 3,888 k-points): 31 s on 16 vCPUs (AMD EPYC).", "r²SCAN single point with electric field gradients (5 atoms, 1,600 k-points): 50 s on 4 vCPUs (AMD EPYC).", "Together these used 12 vCPU-minutes."]}}